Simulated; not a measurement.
{"formula": "CoC8O4F4·4H2O", "space_group": "P-1", "property": "magnetic ordering temperature, exchange couplings and magnons", "method": {"name": "r²SCAN+U+rVV10 (U = 2.3 eV on Co) fit to collinear orders' energies, with a classical Monte Carlo", "program": "The DFT code and UppASD 6.0.2", "known_error": "On oxides and fluorides with a U it was mostly too low, and came within a quarter of the measured ordering temperature for 7 of 9 in our first test but only 1 of 11 in a second, where it gave 0.1 to 2 times the measured one, and it was far too high for a ferromagnetic iodide."}, "notes": ["These values belong to the calculated collinear order, which may well not be the real one, and another order would have others.", "The couplings are from the energies of collinear orders, with the relaxed crystal held. 14 runs were made, in cells of up to 58 atoms. The k-meshes have 24 points.", "The model leaves out anisotropy, which can hold a collinear order against a small gain.", "The Curie–Weiss temperature is much rougher than an ordering temperature, and can have the wrong sign where couplings compete.", "A coupling's neighbours are the number of such pairs that an atom of its first site has, on average.", "With the same couplings, quantum spins S would have mean-field and Curie–Weiss temperatures (S + 1)/S times as large as these classical ones.", "With a U the couplings and magnons may still be too strong. Classical spins order too low, which can hide that in the temperature.", "The remaining notes are on the crystal's structure and ground state.", "In our tests on oxides, the gap in r²SCAN with a U missed measured ones by 0.5 eV on average, and was about as often too wide as too narrow.", "r²SCAN+U+rVV10 can choose the wrong magnetic order, or give one to a crystal that really has none."], "caution": "Some of these results are doubtful; see the notes after them.", "structure": {"cell": {"a": 5.054, "b": 6.43, "c": 9.004, "alpha": 73.03, "beta": 91.15, "gamma": 74.65}, "sites": [["Co", "1a", 0, 0, 0], ["H", "2i", 0.1611, 0.174, 0.2119], ["H", "2i", 0.188, 0.5882, 0.0853], ["H", "2i", 0.3152, 0.6545, 0.9283], ["H", "2i", 0.4255, -0.0003, 0.1793], ["C", "2i", 0.1845, 0.3652, 0.7625], ["C", "2i", 0.3428, 0.4364, 0.6259], ["C", "2i", 0.3824, 0.3262, 0.5127], ["C", "2i", 0.4614, 0.6128, 0.6085], ["O", "2i", 0.0221, 0.5192, 0.8025], ["O", "2i", 0.2273, 0.1549, 0.8262], ["O", "2i", 0.2244, 0.0395, 0.1792], ["O", "2i", 0.2936, 0.6901, 0.0254], ["F", "2i", 0.264, 0.163, 0.5161], ["F", "2i", 0.4339, 0.7263, 0.7134]], "relaxed_in": "r²SCAN+U+rVV10 (U = 2.3 eV on Co)", "starting_structure": "a measured one from the Crystallography Open Database"}, "values": {"curie_temperature_K": null, "mean_field_temperature_K": null, "curie_weiss_temperature_K": -1.3, "model_keeps_the_order": false, "magnon_bandwidth_meV": null, "mean_spins_with_what_they_induce_μB": {"Co": 3.0}, "chief_couplings": [{"pair": "Co–Co", "distance_Å": 5.05, "neighbours": 2, "J_meV": -0.01}, {"pair": "Co–Co", "distance_Å": 7.05, "neighbours": 2, "J_meV": -0.16}]}, "ground_state": {"method": "r²SCAN+U+rVV10", "program": "dft", "energy_above_hull_meV_per_atom": 202, "magnetic_order": "ferromagnetic", "kind_of_order_is_decided_in_this_method": false}, "notes_on_the_results": {"notes": ["They are fitted to E = −Σ J e·e over pairs of unit vectors, so a positive J favours parallel spins. There are 4 couplings, out to 9.0 Å, which take in those of longer bonds. Of the couplings, 2 are too small to tell from none, and taken as none. The fit misses the energies by 0.00 meV per spin, where those energies span 0.33 meV per spin. One of the orders lies 0.33 meV per spin below the calculated order.", "All of one atom's couplings add up to: Co −0.33 meV.", "Cooled in UppASD, the model ends in a spiral or canted state, 0.33 meV per spin below this order. In that state the Co–Co pairs at 5.05 Å that are parallel in this order have a mean cosine of −1.00, and the Co–Co pairs at 7.05 Å that are parallel in this order have a mean cosine of −1.00.", "In a classical Monte Carlo (UppASD) the cooled state orders at 0.27 K, against 1.3 K in mean field. Since that state isn't the collinear order that was calculated, neither of its temperatures is given as a value. In one direction its order has next to no stiffness, since its layers or chains are hardly coupled or since couplings cancel, and a lone layer or chain of such spins never quite orders. So the Monte Carlo's figure is only an estimate: the temperature at which the order spreads across the finite sample that was simulated, or across one of its layers. Whether and where the real crystal orders would depend on its anisotropy and on quantum fluctuations, which are left out.", "The remaining notes are on the crystal's structure and ground state.", "Its volume ends 7% smaller than in the measured structure from which it began. The calculation leaves out thermal and zero-point expansion.", "The magnetic order is undecided, since the lowest states are too close to rank with confidence."]}, "run_times": {"this_property": ["r²SCAN+U+rVV10 single point, 14 runs (58 atoms, 24 k-points, spin-polarised): 15 to 28 s each on 16 vCPUs (AMD EPYC), summing to 4.7 min.", "UppASD, classical Heisenberg Monte Carlo temperature scan with the model's ground state (1 spin and 2 couplings per cell, supercells of some thousands of spins): 29 s on 16 vCPUs (Intel Xeon).", "Together these used 82 vCPU-minutes."]}}